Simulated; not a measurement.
{"formula": "Hf4AuZn3", "space_group": "Pmm2", "property": "Mössbauer parameters", "of": {"nucleus": "197Au"}, "method": {"name": "r²SCAN", "program": "dft", "known_error": "Those of linear gold(I) were 11 to 38% too small, and those of square-planar gold(III) up to 1.9 mm/s off, most of all where the measured one is near zero."}, "notes": ["Spin–orbit coupling is left out, which can move the gradients at and beside Hf and Au. In our tests it moved some heavy elements' by next to nothing, and Bi's in Bi₂Se₃ by over half.", "The line was fitted to shifts from −1.47 to +2.45 mm/s, so one outside that range may be further off."], "structure": {"cell": {"a": 3.303, "b": 4.153, "c": 10.784}, "sites": [["Hf", "1a", 0, 0, 0], ["Hf", "1b", 0, 0.5, 0.3191], ["Hf", "1c", 0.5, 0, 0.4906], ["Hf", "1d", 0.5, 0.5, 0.8257], ["Au", "1a", 0, 0, 0.7265], ["Zn", "1b", 0, 0.5, 0.5805], ["Zn", "1c", 0.5, 0, 0.2266], ["Zn", "1d", 0.5, 0.5, 0.0892]], "relaxed_in": "r²SCAN", "starting_structure": "a calculated one from the Alexandria database"}, "values": {"sites": {"Au": {"isomer_shift_mm_per_s": null, "quadrupole_splitting_mm_per_s": 4.27, "Vzz_1e21_V_per_m2": 40.2, "asymmetry": 0.08, "Vzz_axis": "along a"}}}, "ground_state": {"method": "r²SCAN", "program": "dft", "energy_above_hull_meV_per_atom": 52, "magnetic_order": "none"}, "notes_on_the_results": {"notes": ["The parameters are for atoms at rest. Velocities are for the γ ray of 77.3 keV. The splitting has the sign of eQVzz, for the ground level's tabulated quadrupole moment Q of +547 mb (Stone, IAEA, INDC(NDS)-0833, 2021).", "At Au the isomer shift comes out as +5.82 mm/s.", "By Löwdin's projections in the DFT code, Au's d orbitals hold 9.50 electrons, and dxy + dx²−y² − (dxz + dyz)/2 − dz² is −0.05, with z along the axis of Vzz. These counts move charge from anions to cations, so they compare only between sites with like neighbours, and to about 0.03 electron. A positive imbalance makes Vzz more positive, but uneven p orbitals, which aren't counted, often outweigh it.", "The isomer shift is against a source in Pt, from the density at the nucleus by a straight line that is fitted to the measured shifts of 12 sites. It misses those by nearly a fifth of their range, so the shift isn't given as a value."]}, "run_times": {"this_property": ["r²SCAN single point with electric field gradients (8 atoms, 2,700 k-points): 1.8 min on 16 vCPUs (Intel Xeon).", "r²SCAN single point with electric field gradients on a coarser k-mesh as a check (8 atoms, 1,232 k-points): 50 s on 4 vCPUs (Intel Xeon).", "r²SCAN single point (8 atoms, 594 k-points): 2.0 min on 4 vCPUs (Intel Xeon).", "Together these used 40 vCPU-minutes."]}}